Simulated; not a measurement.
{"formula": "TbH3", "space_group": "Fm-3m", "property": "plasma frequency and Fermi velocity", "method": {"name": "r²SCAN", "program": "Our DFT code and BoltzTraP2 26.3.1", "known_error": "In our tests on 28 metals, its plasma frequencies missed the measured ones by 13% in the median and were mostly too high, most of all in the magnets Fe and FeSn, at 1.7 and 2.6 times the measured."}, "notes": ["BoltzTraP2 interpolated the bands from 455 irreducible k-points. The sums over the Fermi surface are at 300 K, without spin–orbit coupling. The plasma frequency is Drude's, unscreened. All electrons are taken to have one mean free path λ, which isn't calculated. Correlations that make electrons heavier are left out.", "The remaining notes are on the crystal's structure and ground state.", "A real form can lie above another if it is made at high pressure or temperature. DFT can also misrank two forms, as r²SCAN puts rutile above anatase, and hcp Co above bcc.", "Tb is calculated as trivalent, with its 4f electrons held in the core, so their moment and levels are left out. Its PAW file is pslibrary's, regenerated with an added f projector that was set by agreement with VASP."], "caution": "Some of these results are doubtful; see the notes after them.", "structure": {"cell": {"a": 5.179}, "sites": [["Tb", "4a", 0, 0, 0], ["H", "4b", 0.5, 0.5, 0.5], ["H", "8c", 0.25, 0.25, 0.25]], "relaxed_in": "r²SCAN", "starting_structure": "a calculated one from the Materials Project"}, "values": {"plasma_frequency_eV": 1.48, "rms_fermi_velocity_1e5_m_per_s": 3.29, "resistivity_times_mean_free_path_1e-16_ohm_m2": 88.8}, "ground_state": {"method": "r²SCAN", "program": "our DFT code", "energy_above_hull_meV_per_atom": 75, "magnetic_order_without_4f_moments": "none"}, "notes_on_the_results": {"notes": ["On their own k-mesh, these sums have 0.067 states per eV and atom at the Fermi level.", "In this method it has few carriers, whose number rests on a slight overlap of the bands, so these figures are only rough.", "The remaining notes are on the crystal's structure and ground state.", "The crystal lies 75 meV per atom above another structure of this formula, one from the Materials Project in space group P-3c1."]}, "run_times": {"this_property": ["Our DFT code, r²SCAN single point with band energies, 5 runs (4 atoms, 11×11×11 k-mesh): from 5 s (bands at 84 k-points) to 6 s (bands at 320 k-points) on 4 vCPUs (AMD EPYC), summing to 27 s.", "BoltzTraP2, band interpolation and Boltzmann transport, 3 runs (4 atoms, 3 bands): from 10 s (84 irreducible k-points) to 11 s (455 irreducible k-points) on 4 vCPUs (AMD EPYC), summing to 32 s.", "Together these used 3.9 vCPU-minutes."]}}